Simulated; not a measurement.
{"formula": "LaAlO3", "space_group": "Imma", "property": "surface energy and band edges", "of": {"face": "(0 0 1)", "termination": "half a plane of O, with O at 1.15 Å beneath it as cut"}, "method": {"name": "r²SCAN on a slab, with HSE06 for the band edges that are marked so", "program": "dft", "known_error": "In our tests on ten faces, ionisation energies were on average 0.4 eV off in HSE06 and 0.8 in r²SCAN, and up to 1.1 and 1.7 too low (MgO), and seven faces' affinities 0.3 and 0.4 eV off on average, and up to 0.9 and 1.2; the surface energy is untested."}, "notes": ["The band edges are the crystal's own, and leave out the face's states in the gap.", "The cut leaves half of one plane on each side, and a face that ends in a whole plane can have very different values.", "The cut breaks 29.6 La–O (2.50 to 2.88 Å) and 9.9 Al–O (1.90 Å) bonds per nm², for the two new faces together.", "The slab is bare and stoichiometric. A learned potential (PET-OMat) chose its cut and starting positions, from which r²SCAN relaxed it, with its middle held. A reconstruction may have been missed.", "The remaining notes are on the crystal's structure and ground state.", "The gap in r²SCAN is typically 20 to 30% too narrow, by our tests."], "structure": {"cell": {"a": 5.36, "b": 7.572, "c": 5.374}, "sites": [["La", "4e", 0, 0.25, 0.4993], ["Al", "4a", 0, 0, 0], ["O", "4e", 0, 0.25, 0.9641], ["O", "8g", 0.25, 0.0183, 0.25]], "relaxed_in": "r²SCAN", "starting_structure": "a calculated one from the Open Quantum Materials Database", "slab": {"atoms": 60, "thickness_A": 16.1, "surface_cell": {"a": 5.36, "b": 7.57, "gamma": 90.0}}}, "values": {"surface_energy_J_per_m2": 1.68, "ionisation_energy_eV": 6.8, "electron_affinity_eV": 2.57, "ionisation_energy_hse06_eV": 7.53, "electron_affinity_hse06_eV": 2.4, "gap_at_face_eV": 3.95, "filled_surface_states_above_valence_top_eV": 0.28, "tensile_surface_stress_averaged_over_directions_N_per_m": 1.6, "outer_atoms_move_out_from_slab_middle_A": {"O": -0.3}}, "ground_state": {"method": "r²SCAN", "program": "dft", "energy_above_hull_meV_per_atom": 0, "magnetic_order": "none"}, "notes_on_the_results": {"notes": ["The remaining notes are on the crystal's structure and ground state.", "The crystal's relaxation began in space group Pnma with 20 atoms in the primitive cell, and ended within 0.03 Å of the higher symmetry of space group Imma."]}, "run_times": {"this_property": ["The learned potential PET-OMat, first guess at the structure, which DFT may not use (10 atoms): 6 s on 4 vCPUs (AMD EPYC).", "The learned potential PET-OMat, screening and relaxations of candidate slabs, 4 runs (at most 128 atoms): from 29 s (1 face) to 5.0 min (12 faces) on 16 vCPUs, summing to 8.4 min.", "r²SCAN relaxation in a fixed cell, 6 runs (cell with vacuum): from 17 s (40 atoms, 9 k-points, 6 steps) to 86 s (100 atoms, 6 k-points, 7 steps) on 16 vCPUs (Intel Xeon), summing to 4.8 min.", "r²SCAN single point, 13 runs: from 14 s (40 atoms, 12 k-points, cell with vacuum) to 5.9 min (100 atoms, 64 k-points, cell with vacuum) on 16 vCPUs, summing to 14 min.", "r²SCAN single point, 7 runs: from 12 s (10 atoms, 112 k-points) to 47 s (40 atoms, 6 k-points, cell with vacuum) on 4 vCPUs (Intel Xeon), summing to 2.7 min.", "r²SCAN single point with band energies, 3 runs (12 k-points, cell with vacuum): from 56 s (60 atoms, bands at 29 k-points) to 3.1 min (100 atoms, bands at 18 k-points) on 16 vCPUs (Intel Xeon), summing to 5.0 min.", "r²SCAN single point with band energies, 2 runs (10 atoms, bands at 1 k-point): 8 s (48 k-points) and 11 s (4×4×4 k-mesh) on 4 vCPUs (Intel Xeon).", "HSE06 single point with band energies (10 atoms, 48 k-points, bands at 3 k-points): 9 s on 16 vCPUs (Intel Xeon).", "HSE06 single point with band energies (10 atoms, 48 k-points, bands at 1 k-point): 9 s on 16 vCPUs (AMD EPYC).", "HSE06 single point, 3 runs (6 k-points, cell with vacuum): from 54 s (40 atoms) to 2.3 min (60 atoms) on 16 vCPUs (Intel Xeon), summing to 4.7 min.", "Together these used 10 vCPU-hours.", "These runs were for 5 cuts of its faces together."]}}